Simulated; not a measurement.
{"formula": "KBaIrH6", "space_group": "F-43m", "property": "refractive index and optical absorption", "method": {"name": "r²SCAN with spin–orbit coupling, by independent particles, with the shift that would give HSE06's gap without the coupling, and without excitons, local fields or phonons", "program": "dft", "known_error": "In our tests it missed 15 measured gaps of compounds of Tl, Pb or Bi by 0.4 eV on average, mostly too low, and eight refractive indices were 4% too high."}, "notes": ["Each transition is smeared by 0.1 eV, which limits how well an onset is placed.", "If this gap lies between the filled and the empty d levels of Ir, excitations within that shell can absorb light far below it.", "The onsets share the error of HSE06's gap. In our tests on nine compounds of Pd, Pt or Ir without moments, none an oxide, fluoride or chloride, HSE06 missed the measured gap by 0.3 eV on average, either way.", "The remaining notes are on the crystal's structure and ground state.", "The gap in r²SCAN is typically 20 to 30% too narrow, by our tests.", "With spin–orbit coupling a gap in r²SCAN is usually too narrow, so it needn't be nearer the real one than the gap without."], "values": {"refractive_index_at_long_wavelengths": 1.87, "electronic_permittivity": 3.48, "refractive_index_at_589_nm": 1.91, "abbe_number": 30, "onset_of_direct_absorption_at_1_per_μm_eV": 4.77, "onset_above_band_gap_eV": 0.75, "onset_of_direct_absorption_at_10_per_μm_eV": 5.32, "direct_absorption_at_589_nm_per_μm": 0, "efficiency_of_an_ideal_solar_cell_0.5_μm_thick_by_direct_absorption_percent": 0.0}, "structure": {"cell": {"a": 8.016}, "sites": [["K", "4a", 0, 0, 0], ["Ba", "4b", 0.5, 0.5, 0.5], ["Ir", "4c", 0.25, 0.25, 0.25], ["H", "24g", 0.0408, 0.25, 0.25]], "relaxed_in": "r²SCAN", "starting_structure": "a calculated one, made by putting other elements into a structure from the Materials Project or the Crystallography Open Database and relaxing it with the learned potential PET-OMat"}, "ground_state": {"method": "r²SCAN", "program": "dft", "energy_above_hull_meV_per_atom": 0, "magnetic_order": "none"}, "notes_on_the_results": {"notes": ["Every transition is moved up by 1.00 eV, which without the coupling would make the least direct gap 4.48 eV, as in HSE06. The coupling narrows r²SCAN's least direct gap by 0.32 eV, to 3.17 eV, which the shift makes 4.17 eV. It narrows r²SCAN's band gap by 0.35 eV, and the same change turns the 4.37 eV in HSE06 into 4.02 eV.", "Direct absorption that is under 1 per μm, but can still matter in a thick piece, begins at the least direct gap of 4.17 eV.", "Up to 11 eV, the mean ε₂, smoothed by 0.1 eV, has 5 peaks, of which the lowest in energy and the most prominent are 4.3 at 6.5 eV, 5.6 at 7.1 eV, 5.1 at 7.9 eV and 3.8 at 10.1 eV.", "Without the coupling, by the same functional and shift, absorption would reach 1 per μm at 4.71 eV, which is 0.34 eV above its band gap of 4.37 eV; the index at 589 nm would be 1.91; the Abbe number would be 29.9; a film's efficiency would be 0.0%."]}, "run_times": {"this_property": ["HSE06 single point (9 atoms, 4×4×4 k-mesh): 5 s on 16 vCPUs (AMD EPYC).", "r²SCAN+SOC single point with band energies (9 atoms, 4×4×4 k-mesh, with a search for the band edges over many further k-points): 10 s on 16 vCPUs (AMD EPYC).", "r²SCAN+SOC single point with independent-particle optics (9 atoms, 5×5×5 k-mesh, 30×30×30 k-mesh for the optics, 118 bands): 2.0 min on 16 vCPUs (AMD EPYC).", "r²SCAN single point with independent-particle optics (9 atoms, 5×5×5 k-mesh, 30×30×30 k-mesh for the optics, 59 bands): 23 s on 16 vCPUs (AMD EPYC).", "r²SCAN single point with independent-particle optics (9 atoms, 5×5×5 k-mesh, 59 bands, k·p interpolation between the k-points): 12 s on 4 vCPUs (AMD EPYC).", "Together these used 43 vCPU-minutes."]}}